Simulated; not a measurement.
{"formula": "ZnNiP4O12", "space_group": "C2/c", "property": "refractive index and optical absorption", "method": {"name": "r²SCAN+U by independent particles, moved to HSE06's gap, without excitons, local fields, phonons or spin–orbit coupling", "program": "dft", "known_error": "We have no test on magnets, and in our tests on 54 other crystals with direct gaps over 1.2 eV, it missed the refractive index measured below the gap by 3% on average."}, "notes": ["In a magnet one shift for all transitions is crude, and those within an ion's own shell, which colour many such crystals, are missing.", "The onsets share the error of HSE06's gap. In our tests on 44 magnetic insulators of 3d metals, HSE06 missed the measured gap, mostly an edge of absorption, by 0.7 eV on average, and was usually too wide.", "The remaining notes are on the crystal's structure and ground state.", "In our tests on oxides of divalent Mn or Ni, the gap in r²SCAN with a U was mostly too narrow, by up to 1.8 eV.", "r²SCAN+U can choose the wrong magnetic order, or give one to a crystal that really has none."], "values": {"refractive_index_at_long_wavelengths": 1.64, "electronic_permittivity": 2.68, "refractive_index_at_589_nm": 1.65, "refractive_index_at_589_nm_by_polarisation": {"nearly perpendicular to the bc plane": 1.64, "along b": 1.65, "at 8° from c": 1.66}, "birefringence_at_long_wavelengths": 0.024, "birefringence_at_589_nm": 0.025, "abbe_number": 76, "onset_of_direct_absorption_at_1_per_μm_eV": 6.17, "onset_above_band_gap_eV": 0.03, "onset_of_direct_absorption_at_10_per_μm_eV": 8.56, "direct_absorption_at_589_nm_per_μm": 0, "efficiency_of_an_ideal_solar_cell_0.5_μm_thick_by_direct_absorption_percent": 0.0}, "structure": {"cell": {"a": 11.695, "b": 8.265, "c": 9.898, "beta": 118.53}, "sites": [["Zn", "4e", 0, 0.5514, 0.25], ["Ni", "4c", 0.25, 0.25, 0], ["P", "8f", 0.01, 0.2374, 0.4777], ["P", "8f", 0.1966, 0.0071, 0.6981], ["O", "8f", 0.034, 0.3808, 0.4074], ["O", "8f", 0.0498, 0.2563, 0.9174], ["O", "8f", 0.0749, 0.1093, 0.1536], ["O", "8f", 0.1447, 0.1433, 0.5677], ["O", "8f", 0.2019, 0.4148, 0.8232], ["O", "8f", 0.2344, 0.0749, 0.8508]], "relaxed_in": "r²SCAN+U (U = 2.4 eV on Ni)", "starting_structure": "a calculated one from the Materials Project"}, "ground_state": {"method": "r²SCAN+U", "program": "dft", "energy_above_hull_meV_per_atom": 1, "magnetic_order": "antiferromagnetic"}, "notes_on_the_results": {"notes": ["Every transition is moved up by 1.23 eV, which makes the least direct gap 6.15 eV, as in HSE06. That is also its band gap, to within 0.02 eV.", "The transition across r²SCAN+U's least direct gap, at Γ, is forbidden or nearly so: its Kane energy 2|p|²/m is under 0.01 eV. The first transition at that point whose mean Kane energy is 1 eV or more lies 1.70 eV higher.", "Some polarisation reaches 1 per μm at 6.15 eV, and at 6.30 eV all of them do, a spread of 0.14 eV. The first polarisation lies at 5° from c and the last nearly perpendicular to the bc plane, 79° apart.", "Up to 13 eV, the mean ε₂, smoothed, has peaks of 0.34 at 6.9 eV and 3.9 at 11.1 eV."]}, "run_times": {"this_property": ["HSE06 single point with band energies (36 atoms, 16 k-points, bands at 1 k-point, spin-polarised): 71 s on 16 vCPUs (AMD EPYC).", "r²SCAN+U single point with independent-particle optics, 2 runs (36 atoms, 100 k-points, spin-polarised): 2.0 min (1 k-point for the optics, 73 empty bands) and 23 min (106 empty bands) on 16 vCPUs (AMD EPYC).", "Together these used 6.9 vCPU-hours."]}}